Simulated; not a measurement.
{"formula": "C28H22Cd3O20P4", "space_group": "P-1", "property": "orbital make-up of the electronic states", "method": {"name": "r²SCAN+rVV10, with Löwdin's projections of the states", "program": "our DFT code", "known_error": "In our tests on 61 crystals, our DFT code and VASP agreed within 0.05 eV on a centre and 1 point on a share nine times in ten, but another choice of orbitals often changes a share by 10 to 60% of itself, and typically moves a centre by 0.1 eV, or by 0.3 for an early metal's d and 0.7 for a metal's p."}, "notes": ["Our DFT code projects the states on free atoms' orbitals, made orthogonal by Löwdin's method, and our own script averages over energy, so counts and shares are approximate.", "A shell's centre is the mean energy of the middle 80% of its filled states, over all its element's atoms, and its marks are the means around their 10% and 90% points. Its count includes its share of the bonds, so a formally empty shell has one too.", "What a shell has below the lowest energy that is counted, as in the 2s bands of N, O and F, is left out, so its count can be short.", "In our tests against measurement (in arXiv:1505.05245 and arXiv:2007.11150), r²SCAN put the d states of Zn and Cd 1.6 to 3.2 eV too high.", "Energies are from the valence-band top, and states are counted down to −12 eV, or −17 for Cd 4d. A shell may have gaps between its marks, so its centre is a mean and needn't be a level. Weight in a distant band can pull a mark far out, and the centre too.", "The shares of the highest filled and the lowest empty state are means over any states that are degenerate with them. Those within 0.3 eV can differ, since a flatter band nearby can outweigh that state.", "The rest of the states lies in shells that aren't named, such as most elements' outer s, or in no orbital, as between the atoms. Most metals' empty p shells aren't projected on, so their neighbours' counts and shares take in part of that weight.", "The remaining notes are on the crystal's structure and ground state.", "The gap in r²SCAN+rVV10 is typically 20 to 30% too narrow, by our tests."], "structure": {"cell": {"a": 5.613, "b": 7.848, "c": 18.544, "alpha": 92.81, "beta": 96.71, "gamma": 99.06}, "sites": [["Cd", "1a", 0, 0, 0], ["Cd", "2i", 0.4092, 0.6991, 0.0183], ["H", "2i", 0.0072, 0.3433, 0.0931], ["H", "2i", 0.0944, 0.913, 0.7545], ["H", "2i", 0.1175, 0.7873, 0.6308], ["H", "2i", 0.1807, 0.0987, 0.5082], ["H", "2i", 0.2018, 0.3641, 0.2938], ["H", "2i", 0.2232, 0.2367, 0.1698], ["H", "2i", 0.3206, 0.8002, 0.1964], ["H", "2i", 0.3454, 0.9115, 0.3254], ["H", "2i", 0.3233, 0.5643, 0.4923], ["H", "2i", 0.3925, 0.3264, 0.6689], ["H", "2i", 0.4208, 0.4363, 0.798], ["C", "2i", 0.0084, 0.1188, 0.5904], ["C", "2i", 0.0215, 0.2016, 0.6645], ["C", "2i", 0.0526, 0.3252, 0.8084], ["C", "2i", 0.1656, 0.7708, 0.2262], ["C", "2i", 0.1805, 0.8329, 0.298], ["C", "2i", 0.2367, 0.3015, 0.6984], ["C", "2i", 0.2525, 0.3627, 0.7706], ["C", "2i", 0.2487, 0.852, 0.7442], ["C", "2i", 0.2623, 0.7836, 0.6745], ["C", "2i", 0.3537, 0.3016, 0.2826], ["C", "2i", 0.3674, 0.2325, 0.2133], ["C", "2i", 0.4317, 0.8419, 0.8011], ["C", "2i", 0.461, 0.705, 0.6612], ["C", "2i", 0.4793, 0.6211, 0.589], ["P", "2i", 0.0673, 0.3928, 0.9023], ["P", "2i", 0.4133, 0.928, 0.8917], ["O", "2i", 0.0547, 0.754, 0.0577], ["O", "2i", 0.1003, 0.4635, 0.0925], ["O", "2i", 0.1654, -0.007, 0.4347], ["O", "2i", 0.1718, 0.8407, 0.9171], ["O", "2i", 0.1966, 0.1692, 0.5566], ["O", "2i", 0.3012, 0.6327, 0.5381], ["O", "2i", 0.3262, 0.4723, 0.9341], ["O", "2i", 0.35, 0.4558, 0.4201], ["O", "2i", 0.3768, 0.1238, 0.0568], ["O", "2i", 0.4195, 0.1212, 0.8895]], "relaxed_in": "r²SCAN+rVV10", "starting_structure": "a measured one from the Crystallography Open Database"}, "values": {"filled_shells": {"Cd 4d": {"electrons_per_atom": 9.9, "centre_eV": -6.32, "lower_mark_eV": -7.2, "upper_mark_eV": -4.2}, "H 1s": {"electrons_per_atom": 0.6, "centre_eV": -5.49, "lower_mark_eV": -9.5, "upper_mark_eV": -2.2}, "C 2p": {"electrons_per_atom": 2.8, "centre_eV": -4.09, "lower_mark_eV": -9.0, "upper_mark_eV": -0.3}, "P 3p": {"electrons_per_atom": 1.3, "centre_eV": -5.54, "lower_mark_eV": -9.0, "upper_mark_eV": -2.7}, "O 2p": {"electrons_per_atom": 4.9, "centre_eV": -3.27, "lower_mark_eV": -7.5, "upper_mark_eV": -0.7}}, "shares_within_0.3_eV_of_the_valence_band_top_percent": {"C 2p": 80, "O 2p": 18, "Cd 4d": 1, "the rest": 1}, "shares_within_0.3_eV_of_the_conduction_band_bottom_percent": {"C 2p": 75, "O 2p": 17, "P 3p": 2, "the rest": 5}, "shares_of_the_highest_filled_state_percent": {"C 2p": 78, "O 2p": 21, "Cd 4d": 1, "the rest": 1}, "shares_of_the_lowest_empty_state_percent": {"C 2p": 75, "O 2p": 16, "P 3p": 2, "the rest": 6}}, "ground_state": {"method": "r²SCAN+rVV10", "program": "our DFT code", "energy_above_hull_meV_per_atom": 165, "magnetic_order": "none"}, "run_times": {"this_property": ["Our DFT code, r²SCAN+rVV10 single point with density of states (77 atoms, 60 k-points, 210-point k-mesh for the density of states): 5.2 min on 16 vCPUs (AMD EPYC)."]}}